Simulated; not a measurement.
{"material": "monolayer HfSe₂ on Au(100)", "family": "contacts to monolayer semiconductors", "design": {"channel": "HfSe2", "contact": "Au", "face": "(100)"}, "system": "monolayer HfSe₂ on Au(100)", "channel": "HfSe₂", "contact": "Au", "contact_structure": "fcc", "contact_face": "(100)", "method": "One unstrained sheet on a slab of the contact, relaxed in r²SCAN+rVV10 by our DFT code, with 0.1 eV of Gaussian smearing, from a structure that the learned potential PET-MAD had chosen and relaxed. The free sheet's HSE06 band edges, with spin–orbit shifts from r²SCAN in VASP, are placed by the electrostatic potential at the sheet's innermost atoms. The values are the cells' weighted mean.", "check_against_measurements": {"summary": "Against published spectra of 18 monolayers on clean conductors (such as those of Bruix et al.), hole barriers were 0.20 eV off (root mean square, and 0.64 at worst), and the change from one channel to another 0.13 eV off, while three monolayer transistors' electron barriers (Xing et al. and Liu et al.) were 0.16 to 0.63 eV under the calculated ones. The change from one contact to another is much less sure: in those spectra it was 0.23 eV off, no better than predicting no change (0.20), and in devices, mostly of thicker flakes that were calculated as one sheet, it was 0.34 eV off against 0.42, a gain that rests on one laboratory's series, with only 5 of 14 large calculated changes measured at half their size or more. One more measured contact gave no result, as its relaxation didn't settle. A later comparison, with one spectrum each of MoSSe, WSSe, PtTe₂, phosphorene, arsenene and PbI₂ (such as that of Sakano et al.), was worse: their hole barriers were 0.38 eV off (0.73 for phosphorene), and a change of channel 0.41 eV, against 0.73 for predicting none. Beyond those, only the dichalcogenides of Mo and W, PtSe₂, InSe and GaSe were compared. The other properties, the metallic compounds and most of the other contacts weren't.", "properties": {"electron barrier": {"bar": "missed, with an error of 0.23 eV in a change of contact in spectra, against 0.20 for predicting no change, though it met the bar in devices and, over all the spectra, for a change of channel", "least_change_taken_as_resolved": "0.45 eV"}, "hole barrier": {"bar": "missed, with an error of 0.23 eV in a change of contact in spectra, against 0.20 for predicting no change, though it met the bar in devices and, over all the spectra, for a change of channel", "least_change_taken_as_resolved": "0.45 eV"}}, "failed": {"a barrier's change between two contacts, against spectra": "an error in a change of 0.23 eV, against a bar of 0.40 and 0.20 for predicting no change, though it beat that against devices"}}, "limits": "This is an ideal, clean and static contact to an undoped sheet, unlike a metal that is evaporated straight onto one. The free sheet's edges are moved rigidly, which leaves out the contact's screening of the gap and the mixing of their states. Barriers read from transistors can be far lower. Only pure Fe, Co and Ni have spin, and no charge density wave is looked for, though a contact's free top layer can relax into one. The sheet can shift one thin slab's work function by up to about 0.3 eV.", "caution": "Some of these results are doubtful; see the notes after them.", "definitions": "The electron barrier is the sheet's conduction edge less the Fermi level, and the hole barrier the Fermi level less its valence edge. The spacing is between the two facing planes of atoms. The work of separation parts the two without letting either relax.", "free_sheet": {"structure": "1T", "lattice_A": [3.754, 3.754], "ionisation_energy_eV": 5.908, "electron_affinity_eV": 4.772}, "values": {"electron_barrier_eV": 0.265, "hole_barrier_eV": 0.871, "work_function_of_slab_underside_eV": 5.161, "vacuum_level_change_on_adding_sheet_eV": -0.221, "rigid_work_of_separation_J_per_m2": 0.651, "spacing_between_outer_planes_A": 2.697}, "cells": [{"contact_thickness": "5 planes", "contact_strains": [0.0156, -0.0167], "area_A2": 134.28, "weight": 0.5, "values": {"electron_barrier_eV": 0.268, "hole_barrier_eV": 0.868, "work_function_of_slab_underside_eV": 5.15, "vacuum_level_change_on_adding_sheet_eV": -0.211, "rigid_work_of_separation_J_per_m2": 0.647, "spacing_between_outer_planes_A": 2.705}, "largest_force_eV_per_A": 0.009, "structure_from_learned_potential": {"cell_A": [[-0.0, 6.503, 0.0], [-20.65, -3.251, 0.0], [0.0, 0.0, 28.207]], "symbols": ["Hf", "Se", "Se", "Hf", "Se", "Se", "Hf", "Se", "Se", "Hf", "Se", "Se", "Hf", "Se", "Se", "Hf", "Se", "Se", "Hf", "Se", "Se", "Hf", "Se", "Se", "Hf", "Se", "Se", "Hf", "Se", "Se", "Hf", "Se", "Se", "Au", "Au", "Au", "Au", "Au", "Au", "Au", "Au", "Au", "Au", "Au", "Au", "Au", "Au", "Au", "Au", "Au", "Au", "Au", "Au", "Au", "Au", "Au", "Au", "Au", "Au", "Au", "Au", "Au", "Au", "Au", "Au", "Au", "Au", "Au", "Au", "Au", "Au", "Au", "Au", "Au", "Au", "Au", "Au", "Au", "Au", "Au", "Au", "Au", "Au", "Au", "Au", "Au", "Au", "Au", "Au", "Au", "Au", "Au", "Au", "Au", "Au", "Au", "Au", "Au", "Au", "Au", "Au", "Au", "Au", "Au", "Au", "Au", "Au", "Au", "Au", "Au", "Au", "Au", "Au"], "positions_A": [[-21.324, -0.197, 19.631], [-21.328, 1.958, 21.197], [-19.434, 0.875, 18.067], [-17.583, -0.221, 19.68], [-17.58, 1.955, 21.207], [-15.754, 0.85, 18.046], [-19.456, 3.047, 19.668], [-19.468, 5.213, 21.204], [-17.602, 4.134, 18.063], [-13.848, -0.236, 19.6], [-13.82, 1.93, 21.155], [-11.967, 0.862, 18.015], [-15.721, 3.016, 19.642], [-15.688, 5.186, 21.182], [-13.858, 4.072, 18.029], [-10.067, -0.209, 19.606], [-10.045, 1.974, 21.122], [-8.185, 0.877, 18.004], [-11.957, 3.025, 19.612], [-11.948, 5.208, 21.137], [-10.094, 4.147, 18.006], [-6.289, -0.172, 19.568], [-6.307, 1.989, 21.12], [-4.37, 0.935, 18.027], [-8.177, 3.06, 19.554], [-8.163, 5.22, 21.11], [-6.249, 4.145, 17.996], [-2.525, -0.177, 19.648], [-2.548, 1.989, 21.183], [-0.649, 0.874, 18.046], [-4.401, 3.092, 19.632], [-4.435, 5.26, 21.156], [-2.522, 4.179, 18.038], [-2.594, 5.256, 15.34], [-1.3, 2.634, 15.297], [-0.012, 0.002, 15.334], [-5.185, 4.062, 15.341], [-3.877, 1.406, 15.366], [-7.765, 2.845, 15.318], [-6.476, 0.208, 15.306], [-11.594, 4.268, 15.321], [-10.312, 1.621, 15.297], [-9.028, -1.019, 15.32], [-14.172, 3.065, 15.348], [-12.891, 0.413, 15.355], [-16.745, 1.83, 15.315], [-15.462, -0.802, 15.298], [-19.347, 0.612, 15.372], [-18.053, -2.039, 15.37], [-1.936, 0.711, 13.276], [-0.645, 4.572, 13.276], [-20.004, -1.321, 13.276], [-4.517, -0.508, 13.276], [-3.226, 3.353, 13.276], [-7.098, 4.776, 13.276], [-5.808, 2.134, 13.276], [-10.97, -0.305, 13.276], [-9.68, 3.556, 13.276], [-8.389, 0.914, 13.276], [-13.551, -1.524, 13.276], [-12.261, 2.337, 13.276], [-16.132, 3.76, 13.276], [-14.842, 1.118, 13.276], [-18.714, 2.54, 13.276], [-17.423, -0.102, 13.276], [-1.291, 2.642, 11.179], [-20.65, -3.252, 11.179], [-19.359, 0.61, 11.179], [-3.872, 1.422, 11.179], [-2.581, 5.284, 11.179], [-6.453, 0.203, 11.179], [-5.162, 4.064, 11.179], [-10.325, 1.626, 11.179], [-9.034, -1.016, 11.179], [-7.744, 2.845, 11.179], [-12.906, 0.406, 11.179], [-11.615, 4.268, 11.179], [-15.487, -0.813, 11.179], [-14.197, 3.048, 11.179], [-18.068, -2.032, 11.179], [-16.778, 1.829, 11.179], [-0.645, 4.572, 9.071], [-20.004, -1.321, 9.071], [-18.714, 2.54, 9.071], [-3.226, 3.353, 9.071], [-1.936, 0.711, 9.071], [-5.808, 2.134, 9.071], [-4.517, -0.508, 9.071], [-9.68, 3.556, 9.071], [-8.389, 0.914, 9.071], [-7.098, 4.776, 9.071], [-12.261, 2.337, 9.071], [-10.97, -0.305, 9.071], [-14.842, 1.118, 9.071], [-13.551, -1.524, 9.071], [-17.423, -0.102, 9.071], [-16.132, 3.76, 9.071], [0.0, 0.0, 7.0], [-19.359, 0.61, 7.0], [-18.068, -2.032, 7.0], [-2.581, 5.284, 7.0], [-1.291, 2.642, 7.0], [-5.162, 4.064, 7.0], [-3.872, 1.422, 7.0], [-9.034, -1.016, 7.0], [-7.744, 2.845, 7.0], [-6.453, 0.203, 7.0], [-11.615, 4.268, 7.0], [-10.325, 1.626, 7.0], [-14.197, 3.048, 7.0], [-12.906, 0.406, 7.0], [-16.778, 1.829, 7.0], [-15.487, -0.813, 7.0]]}, "structure_after_dft": {"cell_A": [[-0.0, 6.503, 0.0], [-20.65, -3.251, 0.0], [0.0, 0.0, 28.207]], "symbols": ["Hf", "Se", "Se", "Hf", "Se", "Se", "Hf", "Se", "Se", "Hf", "Se", "Se", "Hf", "Se", "Se", "Hf", "Se", "Se", "Hf", "Se", "Se", "Hf", "Se", "Se", "Hf", "Se", "Se", "Hf", "Se", "Se", "Hf", "Se", "Se", "Au", "Au", "Au", "Au", "Au", "Au", "Au", "Au", "Au", "Au", "Au", "Au", "Au", "Au", "Au", "Au", "Au", "Au", "Au", "Au", "Au", "Au", "Au", "Au", "Au", "Au", "Au", "Au", "Au", "Au", "Au", "Au", "Au", "Au", "Au", "Au", "Au", "Au", "Au", "Au", "Au", "Au", "Au", "Au", "Au", "Au", "Au", "Au", "Au", "Au", "Au", "Au", "Au", "Au", "Au", "Au", "Au", "Au", "Au", "Au", "Au", "Au", "Au", "Au", "Au", "Au", "Au", "Au", "Au", "Au", "Au", "Au", "Au", "Au", "Au", "Au", "Au", "Au", "Au", "Au"], "positions_A": [[-21.323, -0.193, 19.571], [-21.33, 1.958, 21.141], [-19.436, 0.875, 18.013], [-17.584, -0.213, 19.625], [-17.581, 1.961, 21.15], [-15.744, 0.86, 18.001], [-19.456, 3.051, 19.604], [-19.472, 5.212, 21.148], [-17.595, 4.138, 18.016], [-13.836, -0.226, 19.552], [-13.821, 1.937, 21.108], [-11.959, 0.868, 17.972], [-15.711, 3.027, 19.588], [-15.69, 5.197, 21.13], [-13.849, 4.088, 17.984], [-10.061, -0.213, 19.558], [-10.052, 1.968, 21.084], [-8.178, 0.88, 17.966], [-11.95, 3.03, 19.565], [-11.947, 5.208, 21.092], [-10.08, 4.14, 17.969], [-6.291, -0.186, 19.54], [-6.312, 1.978, 21.093], [-4.386, 0.92, 17.99], [-8.173, 3.052, 19.528], [-8.173, 5.219, 21.081], [-6.264, 4.144, 17.969], [-2.537, -0.185, 19.596], [-2.547, 1.984, 21.133], [-0.662, 0.869, 17.999], [-4.412, 3.073, 19.586], [-4.436, 5.243, 21.12], [-2.54, 4.164, 17.996], [-2.59, 5.26, 15.298], [-1.297, 2.64, 15.258], [-0.016, 0.017, 15.295], [-5.188, 4.072, 15.295], [-3.884, 1.412, 15.31], [-7.759, 2.842, 15.27], [-6.473, 0.208, 15.265], [-11.599, 4.263, 15.271], [-10.316, 1.624, 15.252], [-9.032, -1.018, 15.27], [-14.184, 3.069, 15.299], [-12.897, 0.408, 15.303], [-16.751, 1.822, 15.273], [-15.474, -0.803, 15.256], [-19.359, 0.622, 15.314], [-18.05, -2.047, 15.314], [-1.936, 0.711, 13.249], [-0.645, 4.572, 13.249], [-20.004, -1.321, 13.249], [-4.517, -0.508, 13.249], [-3.226, 3.353, 13.249], [-7.098, 4.776, 13.249], [-5.808, 2.134, 13.249], [-10.97, -0.305, 13.249], [-9.68, 3.556, 13.249], [-8.389, 0.914, 13.249], [-13.551, -1.524, 13.249], [-12.261, 2.337, 13.249], [-16.132, 3.76, 13.249], [-14.842, 1.118, 13.249], [-18.714, 2.54, 13.249], [-17.423, -0.102, 13.249], [-1.291, 2.642, 11.186], [-20.65, -3.252, 11.186], [-19.359, 0.61, 11.186], [-3.872, 1.422, 11.186], [-2.581, 5.284, 11.186], [-6.453, 0.203, 11.186], [-5.162, 4.064, 11.186], [-10.325, 1.626, 11.186], [-9.034, -1.016, 11.186], [-7.744, 2.845, 11.186], [-12.906, 0.406, 11.186], [-11.615, 4.268, 11.186], [-15.487, -0.813, 11.186], [-14.197, 3.048, 11.186], [-18.068, -2.032, 11.186], [-16.778, 1.829, 11.186], [-0.645, 4.572, 9.126], [-20.004, -1.321, 9.126], [-18.714, 2.54, 9.126], [-3.226, 3.353, 9.126], [-1.936, 0.711, 9.126], [-5.808, 2.134, 9.126], [-4.517, -0.508, 9.126], [-9.68, 3.556, 9.126], [-8.389, 0.914, 9.126], [-7.098, 4.776, 9.126], [-12.261, 2.337, 9.126], [-10.97, -0.305, 9.126], [-14.842, 1.118, 9.126], [-13.551, -1.524, 9.126], [-17.423, -0.102, 9.126], [-16.132, 3.76, 9.126], [0.0, 0.0, 7.096], [-19.359, 0.61, 7.096], [-18.068, -2.032, 7.096], [-2.581, 5.284, 7.096], [-1.291, 2.642, 7.096], [-5.162, 4.064, 7.096], [-3.872, 1.422, 7.096], [-9.034, -1.016, 7.096], [-7.744, 2.845, 7.096], [-6.453, 0.203, 7.096], [-11.615, 4.268, 7.096], [-10.325, 1.626, 7.096], [-14.197, 3.048, 7.096], [-12.906, 0.406, 7.096], [-16.778, 1.829, 7.096], [-15.487, -0.813, 7.096]]}}, {"contact_thickness": "6 planes", "contact_strains": [0.0156, -0.0167], "area_A2": 134.28, "weight": 0.5, "values": {"electron_barrier_eV": 0.261, "hole_barrier_eV": 0.875, "work_function_of_slab_underside_eV": 5.171, "vacuum_level_change_on_adding_sheet_eV": -0.231, "rigid_work_of_separation_J_per_m2": 0.655, "spacing_between_outer_planes_A": 2.689}, "largest_force_eV_per_A": 0.03, "structure_from_learned_potential": {"cell_A": [[-0.0, 6.503, 0.0], [-20.65, -3.251, 0.0], [0.0, 0.0, 30.305]], "symbols": ["Hf", "Se", "Se", "Hf", "Se", "Se", "Hf", "Se", "Se", "Hf", "Se", "Se", "Hf", "Se", "Se", "Hf", "Se", "Se", "Hf", "Se", "Se", "Hf", "Se", "Se", "Hf", "Se", "Se", "Hf", "Se", "Se", "Hf", "Se", "Se", "Au", "Au", "Au", "Au", "Au", "Au", "Au", "Au", "Au", "Au", "Au", "Au", "Au", "Au", "Au", "Au", "Au", "Au", "Au", "Au", "Au", "Au", "Au", "Au", "Au", "Au", "Au", "Au", "Au", "Au", "Au", "Au", "Au", "Au", "Au", "Au", "Au", "Au", "Au", "Au", "Au", "Au", "Au", "Au", "Au", "Au", "Au", "Au", "Au", "Au", "Au", "Au", "Au", "Au", "Au", "Au", "Au", "Au", "Au", "Au", "Au", "Au", "Au", "Au", "Au", "Au", "Au", "Au", "Au", "Au", "Au", "Au", "Au", "Au", "Au", "Au", "Au", "Au", "Au", "Au", "Au", "Au", "Au", "Au", "Au", "Au", "Au", "Au", "Au", "Au", "Au", "Au", "Au", "Au", "Au", "Au"], "positions_A": [[-21.332, -0.211, 21.721], [-21.331, 1.943, 23.29], [-19.438, 0.868, 20.165], [-17.588, -0.221, 21.783], [-17.586, 1.956, 23.305], [-15.757, 0.849, 20.147], [-19.463, 3.042, 21.763], [-19.476, 5.207, 23.299], [-17.605, 4.134, 20.164], [-13.85, -0.236, 21.703], [-13.832, 1.927, 23.261], [-11.961, 0.86, 20.133], [-15.723, 3.016, 21.74], [-15.694, 5.184, 23.282], [-13.854, 4.071, 20.135], [-10.071, -0.217, 21.735], [-10.055, 1.968, 23.25], [-8.194, 0.864, 20.13], [-11.959, 3.024, 21.73], [-11.962, 5.206, 23.256], [-10.094, 4.14, 20.133], [-6.299, -0.191, 21.689], [-6.311, 1.971, 23.243], [-4.386, 0.916, 20.14], [-8.183, 3.045, 21.682], [-8.169, 5.207, 23.238], [-6.262, 4.127, 20.117], [-2.535, -0.197, 21.75], [-2.546, 1.971, 23.284], [-0.66, 0.858, 20.14], [-4.411, 3.071, 21.748], [-4.436, 5.241, 23.27], [-2.54, 4.159, 20.14], [-2.603, 5.26, 17.442], [-1.307, 2.635, 17.402], [-0.013, 0.001, 17.435], [-5.189, 4.061, 17.446], [-3.886, 1.406, 17.471], [-7.764, 2.846, 17.428], [-6.481, 0.208, 17.414], [-11.59, 4.272, 17.427], [-10.305, 1.623, 17.408], [-9.026, -1.021, 17.431], [-14.165, 3.064, 17.453], [-12.883, 0.418, 17.462], [-16.742, 1.832, 17.419], [-15.454, -0.8, 17.404], [-19.348, 0.612, 17.474], [-18.05, -2.037, 17.471], [-1.936, 0.711, 15.382], [-0.645, 4.572, 15.382], [-20.004, -1.321, 15.382], [-4.517, -0.508, 15.382], [-3.226, 3.353, 15.382], [-7.098, 4.776, 15.382], [-5.808, 2.134, 15.382], [-10.97, -0.305, 15.382], [-9.68, 3.556, 15.382], [-8.389, 0.914, 15.382], [-13.551, -1.524, 15.382], [-12.261, 2.337, 15.382], [-16.132, 3.76, 15.382], [-14.842, 1.118, 15.382], [-18.714, 2.54, 15.382], [-17.423, -0.102, 15.382], [-1.291, 2.642, 13.279], [-20.65, -3.252, 13.279], [-19.359, 0.61, 13.279], [-3.872, 1.422, 13.279], [-2.581, 5.284, 13.279], [-6.453, 0.203, 13.279], [-5.162, 4.064, 13.279], [-10.325, 1.626, 13.279], [-9.034, -1.016, 13.279], [-7.744, 2.845, 13.279], [-12.906, 0.406, 13.279], [-11.615, 4.268, 13.279], [-15.487, -0.813, 13.279], [-14.197, 3.048, 13.279], [-18.068, -2.032, 13.279], [-16.778, 1.829, 13.279], [-0.645, 4.572, 11.175], [-20.004, -1.321, 11.175], [-18.714, 2.54, 11.175], [-3.226, 3.353, 11.175], [-1.936, 0.711, 11.175], [-5.808, 2.134, 11.175], [-4.517, -0.508, 11.175], [-9.68, 3.556, 11.175], [-8.389, 0.914, 11.175], [-7.098, 4.776, 11.175], [-12.261, 2.337, 11.175], [-10.97, -0.305, 11.175], [-14.842, 1.118, 11.175], [-13.551, -1.524, 11.175], [-17.423, -0.102, 11.175], [-16.132, 3.76, 11.175], [0.0, 0.0, 9.069], [-19.359, 0.61, 9.069], [-18.068, -2.032, 9.069], [-2.581, 5.284, 9.069], [-1.291, 2.642, 9.069], [-5.162, 4.064, 9.069], [-3.872, 1.422, 9.069], [-9.034, -1.016, 9.069], [-7.744, 2.845, 9.069], [-6.453, 0.203, 9.069], [-11.615, 4.268, 9.069], [-10.325, 1.626, 9.069], [-14.197, 3.048, 9.069], [-12.906, 0.406, 9.069], [-16.778, 1.829, 9.069], [-15.487, -0.813, 9.069], [-20.004, -1.321, 7.0], [-18.714, 2.54, 7.0], [-17.423, -0.102, 7.0], [-1.936, 0.711, 7.0], [-0.645, 4.572, 7.0], [-4.517, -0.508, 7.0], [-3.226, 3.353, 7.0], [-8.389, 0.914, 7.0], [-7.098, 4.776, 7.0], [-5.808, 2.134, 7.0], [-10.97, -0.305, 7.0], [-9.68, 3.556, 7.0], [-13.551, -1.524, 7.0], [-12.261, 2.337, 7.0], [-16.132, 3.76, 7.0], [-14.842, 1.118, 7.0]]}, "structure_after_dft": {"cell_A": [[-0.0, 6.503, 0.0], [-20.65, -3.251, 0.0], [0.0, 0.0, 30.305]], "symbols": ["Hf", "Se", "Se", "Hf", "Se", "Se", "Hf", "Se", "Se", "Hf", "Se", "Se", "Hf", "Se", "Se", "Hf", "Se", "Se", "Hf", "Se", "Se", "Hf", "Se", "Se", "Hf", "Se", "Se", "Hf", "Se", "Se", "Hf", "Se", "Se", "Au", "Au", "Au", "Au", "Au", "Au", "Au", "Au", "Au", "Au", "Au", "Au", "Au", "Au", "Au", "Au", "Au", "Au", "Au", "Au", "Au", "Au", "Au", "Au", "Au", "Au", "Au", "Au", "Au", "Au", "Au", "Au", "Au", "Au", "Au", "Au", "Au", "Au", "Au", "Au", "Au", "Au", "Au", "Au", "Au", "Au", "Au", "Au", "Au", "Au", "Au", "Au", "Au", "Au", "Au", "Au", "Au", "Au", "Au", "Au", "Au", "Au", "Au", "Au", "Au", "Au", "Au", "Au", "Au", "Au", "Au", "Au", "Au", "Au", "Au", "Au", "Au", "Au", "Au", "Au", "Au", "Au", "Au", "Au", "Au", "Au", "Au", "Au", "Au", "Au", "Au", "Au", "Au", "Au", "Au", "Au"], "positions_A": [[-21.325, -0.2, 21.636], [-21.335, 1.951, 23.207], [-19.442, 0.865, 20.079], [-17.594, -0.224, 21.69], [-17.583, 1.951, 23.215], [-15.755, 0.849, 20.063], [-19.462, 3.04, 21.672], [-19.475, 5.204, 23.215], [-17.605, 4.127, 20.081], [-13.847, -0.234, 21.608], [-13.823, 1.929, 23.166], [-11.969, 0.857, 20.027], [-15.722, 3.018, 21.65], [-15.69, 5.188, 23.19], [-13.859, 4.075, 20.042], [-10.071, -0.221, 21.612], [-10.057, 1.961, 23.136], [-8.184, 0.869, 20.021], [-11.963, 3.021, 21.62], [-11.951, 5.2, 23.147], [-10.09, 4.132, 20.023], [-6.295, -0.192, 21.596], [-6.321, 1.972, 23.149], [-4.388, 0.911, 20.05], [-8.182, 3.045, 21.579], [-8.179, 5.212, 23.132], [-6.266, 4.135, 20.026], [-2.544, -0.194, 21.66], [-2.552, 1.976, 23.195], [-0.665, 0.859, 20.066], [-4.418, 3.062, 21.648], [-4.445, 5.236, 23.179], [-2.544, 4.156, 20.061], [-2.591, 5.257, 17.377], [-1.298, 2.639, 17.334], [-0.022, 0.015, 17.375], [-5.189, 4.07, 17.374], [-3.885, 1.41, 17.386], [-7.756, 2.839, 17.343], [-6.471, 0.204, 17.342], [-11.599, 4.261, 17.346], [-10.317, 1.624, 17.324], [-9.033, -1.018, 17.341], [-14.187, 3.07, 17.376], [-12.897, 0.406, 17.381], [-16.756, 1.821, 17.349], [-15.48, -0.801, 17.329], [-19.364, 0.618, 17.393], [-18.056, -2.049, 17.394], [-1.936, 0.711, 15.329], [-0.645, 4.572, 15.329], [-20.004, -1.321, 15.329], [-4.517, -0.508, 15.329], [-3.226, 3.353, 15.329], [-7.098, 4.776, 15.329], [-5.808, 2.134, 15.329], [-10.97, -0.305, 15.329], [-9.68, 3.556, 15.329], [-8.389, 0.914, 15.329], [-13.551, -1.524, 15.329], [-12.261, 2.337, 15.329], [-16.132, 3.76, 15.329], [-14.842, 1.118, 15.329], [-18.714, 2.54, 15.329], [-17.423, -0.102, 15.329], [-1.291, 2.642, 13.279], [-20.65, -3.252, 13.279], [-19.359, 0.61, 13.279], [-3.872, 1.422, 13.279], [-2.581, 5.284, 13.279], [-6.453, 0.203, 13.279], [-5.162, 4.064, 13.279], [-10.325, 1.626, 13.279], [-9.034, -1.016, 13.279], [-7.744, 2.845, 13.279], [-12.906, 0.406, 13.279], [-11.615, 4.268, 13.279], [-15.487, -0.813, 13.279], [-14.197, 3.048, 13.279], [-18.068, -2.032, 13.279], [-16.778, 1.829, 13.279], [-0.645, 4.572, 11.224], [-20.004, -1.321, 11.224], [-18.714, 2.54, 11.224], [-3.226, 3.353, 11.224], [-1.936, 0.711, 11.224], [-5.808, 2.134, 11.224], [-4.517, -0.508, 11.224], [-9.68, 3.556, 11.224], [-8.389, 0.914, 11.224], [-7.098, 4.776, 11.224], [-12.261, 2.337, 11.224], [-10.97, -0.305, 11.224], [-14.842, 1.118, 11.224], [-13.551, -1.524, 11.224], [-17.423, -0.102, 11.224], [-16.132, 3.76, 11.224], [0.0, 0.0, 9.181], [-19.359, 0.61, 9.181], [-18.068, -2.032, 9.181], [-2.581, 5.284, 9.181], [-1.291, 2.642, 9.181], [-5.162, 4.064, 9.181], [-3.872, 1.422, 9.181], [-9.034, -1.016, 9.181], [-7.744, 2.845, 9.181], [-6.453, 0.203, 9.181], [-11.615, 4.268, 9.181], [-10.325, 1.626, 9.181], [-14.197, 3.048, 9.181], [-12.906, 0.406, 9.181], [-16.778, 1.829, 9.181], [-15.487, -0.813, 9.181], [-20.004, -1.321, 7.156], [-18.714, 2.54, 7.156], [-17.423, -0.102, 7.156], [-1.936, 0.711, 7.156], [-0.645, 4.572, 7.156], [-4.517, -0.508, 7.156], [-3.226, 3.353, 7.156], [-8.389, 0.914, 7.156], [-7.098, 4.776, 7.156], [-5.808, 2.134, 7.156], [-10.97, -0.305, 7.156], [-9.68, 3.556, 7.156], [-13.551, -1.524, 7.156], [-12.261, 2.337, 7.156], [-16.132, 3.76, 7.156], [-14.842, 1.118, 7.156]]}}], "notes_on_the_results": {"known_limit": "For monolayer HfSe₂ on Au(100), the barriers depend on where in the sheet its HSE06 edges are lined up. If r²SCAN+rVV10's potential is read at the face that is away from the contact, in place of the innermost atoms, the electron barrier is about 0.11 eV lower, and the hole barrier as much higher, which is 10% of the sheet's gap. Which reading is the better is untested here, so that is an uncertainty, and not a correction. Both come from the same runs of our DFT code, and differ because the contact doesn't shift the potential evenly through the sheet.", "notes": ["in the slab's own method the sheet's conduction edge lies at +0.09 eV from the Fermi level, so with 0.1 eV of smearing electrons enter that band and hold the Fermi level there; the electron barrier uses HSE06's edge with its spin–orbit shift, which lies at +0.17 eV from that one", "some of the sheet's atoms lie about a bond's length from the contact's, so mixed states may lie in its gap"]}, "run_times": ["starting structure from the learned potential PET-MAD, 2 runs (113 to 129 atoms): 34 to 57 s each on 16 vCPUs (AMD EPYC, Intel Xeon).", "r²SCAN+rVV10 relaxation in our DFT code, 2 runs (113 to 129 atoms): 1,161 to 1,433 s each on 60 vCPUs (Intel Xeon).", "r²SCAN+rVV10 single point in our DFT code, 2 runs (113 to 129 atoms): 336 to 471 s each on 60 vCPUs (AMD EPYC, Intel Xeon).", "r²SCAN+rVV10 single points on the whole and its two parts in our DFT code, 2 runs (113 to 129 atoms): 407 to 745 s each on 60 vCPUs (AMD EPYC)."]}